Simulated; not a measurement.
{"formula": "BaPd2Sb2", "space_group": "I4/mmm", "property": "Raman spectrum", "method": {"name": "harmonic modes at Γ, from force constants by displacements in r²SCAN+rVV10", "program": "The DFT code, with our own scripts for the modes and their symmetries", "known_error": "In our tests on 8 metals, half of 23 measured Raman lines were met within 2.1%, but three were 13 to 15% off; none of those crystals had an imaginary mode at Γ."}, "notes": ["Only a few kinds of bond are examined in naming a mode's motion, so it may also stretch others.", "The lines' areas aren't calculated.", "A negative frequency is an imaginary one.", "The k-points can move a metal's low modes far: in our tests a denser mesh raised one by half in one metal, and made a large imaginary one real in another.", "Wavevectors q are in the reciprocal axes of the conventional cell.", "The values leave out spin–orbit coupling."], "caution": "Some of these results are doubtful; see the notes after them.", "structure": {"cell": {"a": 4.715, "c": 11.056}, "sites": [["Ba", "2a", 0, 0, 0], ["Pd", "4d", 0, 0.5, 0.25], ["Sb", "4e", 0, 0, 0.3653]], "relaxed_in": "r²SCAN+rVV10", "starting_structure": "a calculated one from the Materials Project"}, "values": {"lines_allowed_by_symmetry": 4, "strongest_line_cm-1": null, "strongest_line_percent_of_area": null, "strongest_line_efficiency_1e-9_per_cm_per_sr": null, "total_efficiency_1e-9_per_cm_per_sr": null, "lines": [{"frequency_cm-1": -36, "symmetry": "Eg", "kinetic_energy_and_motion": "Pd 64%, Sb 36%"}, {"frequency_cm-1": 95, "symmetry": "B1g", "kinetic_energy_and_motion": "Pd 100%"}, {"frequency_cm-1": 148, "symmetry": "A1g", "kinetic_energy_and_motion": "Sb 100%"}, {"frequency_cm-1": 165, "symmetry": "Eg", "kinetic_energy_and_motion": "Sb 64%, Pd 36%; stretches Pd–Sb"}], "optical_modes_by_where_symmetry_allows_them": {"Raman": "A1g + B1g + 2Eg", "infrared": "2A2u + 2Eu"}}, "ground_state": {"method": "r²SCAN+rVV10", "program": "dft", "energy_above_hull_meV_per_atom": 12, "magnetic_order": "none"}, "notes_on_the_results": {"notes": ["In r²SCAN+rVV10 the crystal has no gap, so any laser would be in resonance.", "An imaginary frequency means that in r²SCAN+rVV10 the crystal would distort along that vibration. Moving the atoms along the vibration at 36i cm⁻¹ would lower the space group to C2/m, or further, depending on how its components are combined.", "Its harmonic spectrum, by frozen waves, has a mode of 37i cm⁻¹ at q = (0, 0, 1/2), so the crystal may distort at 0 K, and all of this is for the undistorted structure.", "The remaining notes are on the crystal's structure and ground state.", "The crystal lies 12 meV per atom above another structure of this formula, one from the Materials Project in space group P4/nmm."]}, "run_times": {"this_property": ["r²SCAN+rVV10 finite-difference Γ-point phonons with their ground state (5 atoms, 864 k-points): 77 s on 16 vCPUs (AMD EPYC)."]}}